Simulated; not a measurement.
{"material": "amorphous Fe₆₉Zr₁₉Sc₁₂", "nominal_atomic_percent": {"Fe": 69.0, "Sc": 12.0, "Zr": 19.0}, "how_its_cells_were_made": "The learned potential PET-OMat-S 1.0 cooled 4 melts of about 100 atoms (starting temperature 1600 to 1700 K) at 13 to 14 K/ps, with its pressure corrected to DFT's, to 45% of their starting temperature, and then to 300 K in a few ps. VASP, in r²SCAN at one k-point, with collinear spin from a ferromagnetic start, then relaxed each glass's atoms and volume at 0 K. So fast a quench leaves more disorder than a real glass has, and the composition may really crystallise or unmix.", "cell": "Number 3 of 4. One cell's values scatter about the glass's.", "atoms_in_the_cell": {"Fe": 69, "Sc": 12, "Zr": 19}, "structure": {"method": "A learned potential's quench, relaxed in r²SCAN by VASP.", "cubic_cell_side_angstrom": 11.527, "positions_angstrom": {"Fe": [[7.54, 7.11, 10.73], [8.37, 3.42, 0.19], [2.63, 6.78, 0.47], [8.43, 4.21, 2.88], [6.04, 4.62, 8.44], [11.25, 3.19, 8.44], [8.72, 1.77, 2.09], [0.74, 5.06, 0.61], [1.5, 3.82, 10.11], [10.49, 4.98, 6.97], [0.24, 6.99, 7.51], [11.27, 5.59, 9.57], [2.26, 2.64, 8.04], [7.82, 9.75, 10.13], [10.45, 3.62, 1.59], [8.06, 1.05, 11.08], [10.36, 9.64, 4.69], [6.42, 1.08, 1.76], [1.23, 5.89, 5.36], [5.97, 10.29, 2.38], [10.12, 4.55, 4.65], [5.29, 6.56, 0.96], [11.24, 9.73, 0.17], [10.08, 6.15, 2.21], [6.75, 8.58, 0.78], [10.06, 0.34, 5.82], [0.95, 6.67, 2.49], [5.62, 7.97, 2.95], [4.8, 2.95, 4.85], [11.4, 2.02, 3.2], [6.19, 10.96, 11.42], [7.7, 1.23, 6.7], [0.44, 1.05, 7.39], [10.75, 6.94, 4.36], [6.79, 2.51, 3.64], [10.66, 3.39, 10.74], [7.61, 6.18, 1.55], [3.66, 9.61, 3.29], [2.43, 2.19, 3.69], [0.3, 10.72, 9.55], [8.28, 6.05, 4.32], [3.36, 7.34, 2.61], [0.83, 1.5, 9.83], [0.4, 4.45, 3.2], [5.74, 9.48, 4.95], [10.89, 8.76, 2.39], [3.16, 1.59, 6.05], [3.57, 9.93, 5.8], [6.85, 0.28, 9.07], [9.26, 2.24, 4.39], [1.43, 4.97, 7.78], [9.23, 8.0, 0.68], [9.76, 2.56, 6.7], [6.46, 3.78, 1.52], [9.58, 5.62, 11.4], [10.34, 11.43, 3.17], [2.12, 6.08, 9.8], [6.59, 4.89, 10.83], [4.05, 0.6, 1.1], [0.02, 7.28, 0.19], [5.57, 11.41, 6.44], [1.62, 8.75, 1.36], [3.75, 4.32, 9.06], [1.98, 11.26, 11.18], [3.12, 1.95, 10.27], [4.45, 2.78, 2.39], [4.25, 11.41, 10.19], [4.09, 7.41, 4.85], [7.49, 8.0, 8.53]], "Sc": [[10.09, 8.3, 9.52], [5.05, 2.09, 7.84], [2.87, 7.49, 7.26], [2.87, 4.86, 3.24], [7.51, 3.99, 5.94], [8.0, 10.07, 6.92], [7.74, 11.51, 4.21], [5.3, 9.62, 8.43], [9.32, 7.44, 6.4], [6.21, 7.03, 6.42], [4.93, 6.78, 9.75], [1.77, 8.7, 9.91]], "Zr": [[4.53, 0.44, 4.0], [10.69, 0.93, 0.35], [8.55, 10.56, 1.25], [0.79, 3.2, 5.71], [3.77, 4.67, 6.39], [5.71, 2.23, 10.89], [2.64, 11.34, 8.16], [5.78, 5.35, 3.61], [1.24, 0.09, 5.02], [3.82, 4.46, 0.18], [4.12, 9.26, 0.55], [9.74, 0.37, 8.81], [1.52, 11.16, 2.22], [1.61, 2.52, 1.08], [1.48, 8.46, 4.44], [8.54, 5.62, 8.78], [0.04, 9.73, 7.07], [8.11, 2.81, 8.95], [8.25, 8.4, 3.41]]}}, "density": {"method": "The volume that VASP's r²SCAN gave after the learned potential's quench.", "known_error": "Against 31 measured amorphous metals it was 3% high on average, and its root-mean-square error in a change was 9%.", "g_per_cm3": 6.64}}